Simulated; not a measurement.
{"formula": "FeGa2S4", "space_group": "P-3m1", "property": "Bader charges", "method": {"name": "r²SCAN+rVV10, with Bader's analysis of the density", "program": "our DFT code", "known_error": "In our tests on over 100 crystals, our DFT code's and VASP's mean charges of an element differed by 0.01 e in the median, and by about 0.3 e at most, in perchlorates, where our DFT code's match a calculation with all the electrons."}, "notes": ["Sites are numbered by element in the order of the structure's list, and are given only where an element's atoms differ by 0.05 e or more.", "A Bader charge is not an oxidation state: in a salt it's usually smaller, and in an alloy it also counts how the atoms share the space.", "Our own script averages the atoms' charges, and gives any maximum of the density on a bond between two like atoms of a non-metal or metalloid to those atoms.", "The remaining notes are on the crystal's structure and ground state.", "A real form can lie above another if it is made at high pressure or temperature. DFT can also misrank two forms, as r²SCAN puts rutile above anatase, and hcp Co above bcc.", "Without a U, the gap in r²SCAN+rVV10 of a compound with moments on an open d shell can be several times too narrow.", "r²SCAN+rVV10 can choose the wrong magnetic order, or give one to a crystal that really has none."], "caution": "The crystal's structure or ground state is in some doubt; see the notes after the results.", "values": {"mean_charges_e": {"Fe": 1.18, "Ga": 1.28, "S": -0.94}, "charges_of_unlike_sites_e": {"S1": -0.99, "S2": -0.88}, "mean_basin_volumes_Å3": {"Fe": 10.6, "Ga": 12.6, "S": 26.0}}, "structure": {"cell": {"a": 3.638, "c": 12.181}, "sites": [["Fe", "1a", 0, 0, 0], ["Ga", "2d", "1/3", "2/3", 0.2864], ["S", "2d", "1/3", "2/3", 0.1059], ["S", "2d", "1/3", "2/3", 0.6305]], "relaxed_in": "r²SCAN+rVV10", "starting_structure": "a measured one from the Crystallography Open Database"}, "ground_state": {"method": "r²SCAN+rVV10", "program": "our DFT code", "energy_above_hull_meV_per_atom": 27, "magnetic_order": "antiferromagnetic"}, "notes_on_the_results": {"notes": ["The remaining notes are on the crystal's structure and ground state.", "The crystal lies 27 meV per atom above another structure of this formula, one from our own calculations in space group P-42m.", "In its magnetic order, a distortion shifts atoms by up to 0.07 Å, which is averaged out in the structure that is given."]}, "run_times": {"this_property": ["Our DFT code, r²SCAN+rVV10 single point with Bader charges (28 atoms, 144 k-points, spin-polarised): 1.9 min on 16 vCPUs (AMD EPYC)."]}}